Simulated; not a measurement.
{"formula": "Na3NpO4(OH)2", "space_group": "Fdd2", "property": "infrared spectrum", "method": {"name": "r²SCAN, from the harmonic vibrations at Γ and the Born charges", "program": "dft", "known_error": "In our tests of r²SCAN on 200 measured infrared and Raman lines of 41 crystals, half of the frequencies were within 1.6% and nine in ten within 7%, soft ones worst, but no intensity was compared with a measurement."}, "notes": ["By symmetry, the optical modes are 17A2, seen in Raman spectra alone; and 16A1 + 18B1 + 18B2, seen in both Raman and infrared spectra.", "Only a few kinds of bond are examined in naming a mode's motion, so it may also stretch others.", "The lines are at their harmonic, transverse frequencies. Stability away from Γ wasn't calculated. Intensities are areas, averaged over directions and for a mole of the formula as it's written. A relative one has the largest as 100, and is null where symmetry forbids the line. Brackets give the direction of the field that is absorbed. Only the main shares of the kinetic energy are given.", "Harmonic stretches of bonds to H lie several per cent above the real ones.", "The values leave out spin–orbit coupling.", "The remaining notes are on the crystal's structure and ground state.", "Where empty 5f levels set the gap, that in r²SCAN can be far narrower than a hybrid functional's, and we haven't tested it against measurement.", "With spin–orbit coupling a gap in r²SCAN is usually too narrow, so it needn't be nearer the real one than the gap without."], "caution": "Some of these results are doubtful; see the notes after them.", "values": {"infrared_active_lines": 52, "strongest_line_cm-1": 675, "its_intensity_km_per_mol": 1262, "total_intensity_km_per_mol": 5863, "highest_polar_longitudinal_frequency_cm-1": 3665, "lines": [{"frequency_cm-1": 29, "symmetry": "B2 (∥ b)", "relative_intensity": 2, "raman_active": true, "kinetic_energy": "Np 57%, O 25%, Na 18%"}, {"frequency_cm-1": 39, "symmetry": "A2", "relative_intensity": null, "raman_active": true, "kinetic_energy": "Np 62%, O 24%"}, {"frequency_cm-1": 64, "symmetry": "B1 (∥ a)", "relative_intensity": 0, "raman_active": true, "kinetic_energy": "Na 50%, O 46%"}, {"frequency_cm-1": 82, "symmetry": "B1 (∥ a)", "relative_intensity": 0, "raman_active": true, "kinetic_energy": "Np 65%, O 27%"}, {"frequency_cm-1": 84, "symmetry": "B2 (∥ b)", "relative_intensity": 3, "raman_active": true, "kinetic_energy": "O 50%, Na 45%"}, {"frequency_cm-1": 96, "symmetry": "A1 (∥ c)", "relative_intensity": 0, "raman_active": true, "kinetic_energy": "O 55%, Na 43%"}, {"frequency_cm-1": 130, "symmetry": "B1 (∥ a)", "relative_intensity": 0, "raman_active": true, "kinetic_energy": "Na 67%, O 30%"}, {"frequency_cm-1": 135, "symmetry": "A2", "relative_intensity": null, "raman_active": true, "kinetic_energy": "Na 64%, O 33%"}, {"frequency_cm-1": 135, "symmetry": "B2 (∥ b)", "relative_intensity": 0, "raman_active": true, "kinetic_energy": "Na 70%, O 16%"}, {"frequency_cm-1": 140, "symmetry": "B1 (∥ a)", "relative_intensity": 0, "raman_active": true, "kinetic_energy": "Na 75%, O 19%"}, {"frequency_cm-1": 146, "symmetry": "A1 (∥ c)", "relative_intensity": 3, "raman_active": true, "kinetic_energy": "Na 76%, O 20%"}, {"frequency_cm-1": 158, "symmetry": "B2 (∥ b)", "relative_intensity": 5, "raman_active": true, "kinetic_energy": "Na 79%"}, {"frequency_cm-1": 163, "symmetry": "A2", "relative_intensity": null, "raman_active": true, "kinetic_energy": "O 60%, Na 36%"}, {"frequency_cm-1": 169, "symmetry": "B1 (∥ a)", "relative_intensity": 6, "raman_active": true, "kinetic_energy": "Na 59%, O 25%"}, {"frequency_cm-1": 171, "symmetry": "A1 (∥ c)", "relative_intensity": 0, "raman_active": true, "kinetic_energy": "Na 46%, O 45%"}, {"frequency_cm-1": 186, "symmetry": "A2", "relative_intensity": null, "raman_active": true, "kinetic_energy": "Na 74%, O 15%"}, {"frequency_cm-1": 192, "symmetry": "B2 (∥ b)", "relative_intensity": 0, "raman_active": true, "kinetic_energy": "O 82%"}, {"frequency_cm-1": 205, "symmetry": "B1 (∥ a)", "relative_intensity": 1, "raman_active": true, "kinetic_energy": "O 66%, Na 27%"}, {"frequency_cm-1": 209, "symmetry": "A1 (∥ c)", "relative_intensity": 0, "raman_active": true, "kinetic_energy": "Na 91%"}, {"frequency_cm-1": 213, "symmetry": "A2", "relative_intensity": null, "raman_active": true, "kinetic_energy": "Na 88%"}, {"frequency_cm-1": 215, "symmetry": "A1 (∥ c)", "relative_intensity": 5, "raman_active": true, "kinetic_energy": "Na 71%, O 22%"}, {"frequency_cm-1": 217, "symmetry": "B2 (∥ b)", "relative_intensity": 0, "raman_active": true, "kinetic_energy": "Na 61%, O 27%"}, {"frequency_cm-1": 218, "symmetry": "B1 (∥ a)", "relative_intensity": 0, "raman_active": true, "kinetic_energy": "Na 77%, O 18%"}, {"frequency_cm-1": 219, "symmetry": "A2", "relative_intensity": null, "raman_active": true, "kinetic_energy": "O 73%, Na 26%"}, {"frequency_cm-1": 225, "symmetry": "B2 (∥ b)", "relative_intensity": 0, "raman_active": true, "kinetic_energy": "O 51%, Na 48%"}, {"frequency_cm-1": 234, "symmetry": "A2", "relative_intensity": null, "raman_active": true, "kinetic_energy": "O 62%, Na 32%"}, {"frequency_cm-1": 236, "symmetry": "B2 (∥ b)", "relative_intensity": 1, "raman_active": true, "kinetic_energy": "Na 59%, O 32%"}, {"frequency_cm-1": 236, "symmetry": "A1 (∥ c)", "relative_intensity": 2, "raman_active": true, "kinetic_energy": "O 85%"}, {"frequency_cm-1": 241, "symmetry": "B1 (∥ a)", "relative_intensity": 0, "raman_active": true, "kinetic_energy": "O 49%, Na 47%"}, {"frequency_cm-1": 249, "symmetry": "B2 (∥ b)", "relative_intensity": 0, "raman_active": true, "kinetic_energy": "Na 49%, O 48%"}, {"frequency_cm-1": 258, "symmetry": "B1 (∥ a)", "relative_intensity": 10, "raman_active": true, "kinetic_energy": "O 70%, Na 27%"}, {"frequency_cm-1": 278, "symmetry": "A1 (∥ c)", "relative_intensity": 5, "raman_active": true, "kinetic_energy": "O 76%, Na 23%", "motion": "shifts OH groups"}, {"frequency_cm-1": 280, "symmetry": "B1 (∥ a)", "relative_intensity": 2, "raman_active": true, "kinetic_energy": "O 75%, Na 23%"}, {"frequency_cm-1": 280, "symmetry": "A2", "relative_intensity": null, "raman_active": true, "kinetic_energy": "O 71%, Na 27%", "motion": "shifts OH groups"}, {"frequency_cm-1": 282, "symmetry": "B2 (∥ b)", "relative_intensity": 5, "raman_active": true, "kinetic_energy": "O 80%, Na 16%"}, {"frequency_cm-1": 305, "symmetry": "A1 (∥ c)", "relative_intensity": 0, "raman_active": true, "kinetic_energy": "O 91%"}, {"frequency_cm-1": 326, "symmetry": "A2", "relative_intensity": null, "raman_active": true, "kinetic_energy": "O 74%, Na 24%"}, {"frequency_cm-1": 329, "symmetry": "B1 (∥ a)", "relative_intensity": 2, "raman_active": true, "kinetic_energy": "O 87%"}, {"frequency_cm-1": 329, "symmetry": "B2 (∥ b)", "relative_intensity": 4, "raman_active": true, "kinetic_energy": "O 84%"}, {"frequency_cm-1": 335, "symmetry": "A2", "relative_intensity": null, "raman_active": true, "kinetic_energy": "O 84%"}, {"frequency_cm-1": 335, "symmetry": "A1 (∥ c)", "relative_intensity": 4, "raman_active": true, "kinetic_energy": "O 86%"}, {"frequency_cm-1": 345, "symmetry": "B2 (∥ b)", "relative_intensity": 2, "raman_active": true, "kinetic_energy": "O 82%"}, {"frequency_cm-1": 352, "symmetry": "B1 (∥ a)", "relative_intensity": 8, "raman_active": true, "kinetic_energy": "O 81%"}, {"frequency_cm-1": 360, "symmetry": "A2", "relative_intensity": null, "raman_active": true, "kinetic_energy": "O 97%"}, {"frequency_cm-1": 362, "symmetry": "A1 (∥ c)", "relative_intensity": 0, "raman_active": true, "kinetic_energy": "O 92%"}, {"frequency_cm-1": 379, "symmetry": "B2 (∥ b)", "relative_intensity": 14, "raman_active": true, "kinetic_energy": "O 88%", "motion": "shifts OH groups"}, {"frequency_cm-1": 391, "symmetry": "A1 (∥ c)", "relative_intensity": 1, "raman_active": true, "kinetic_energy": "O 93%"}, {"frequency_cm-1": 393, "symmetry": "A2", "relative_intensity": null, "raman_active": true, "kinetic_energy": "O 92%", "motion": "shifts OH groups"}, {"frequency_cm-1": 401, "symmetry": "B1 (∥ a)", "relative_intensity": 27, "raman_active": true, "kinetic_energy": "O 85%", "motion": "shifts OH groups"}, {"frequency_cm-1": 522, "symmetry": "B1 (∥ a)", "relative_intensity": 0, "raman_active": true, "kinetic_energy": "O 98%", "motion": "stretches Np–O"}, {"frequency_cm-1": 539, "symmetry": "B2 (∥ b)", "relative_intensity": 0, "raman_active": true, "kinetic_energy": "O 98%", "motion": "stretches Np–O"}, {"frequency_cm-1": 575, "symmetry": "B1 (∥ a)", "relative_intensity": 2, "raman_active": true, "kinetic_energy": "H 97%", "motion": "turns OH groups"}, {"frequency_cm-1": 580, "symmetry": "A1 (∥ c)", "relative_intensity": 12, "raman_active": true, "kinetic_energy": "H 96%", "motion": "turns OH groups"}, {"frequency_cm-1": 662, "symmetry": "B2 (∥ b)", "relative_intensity": 58, "raman_active": true, "kinetic_energy": "O 53%, H 38%", "motion": "stretches Np–O"}, {"frequency_cm-1": 675, "symmetry": "A1 (∥ c)", "relative_intensity": 100, "raman_active": true, "kinetic_energy": "O 87%", "motion": "stretches Np–O"}, {"frequency_cm-1": 683, "symmetry": "A2", "relative_intensity": null, "raman_active": true, "kinetic_energy": "O 81%", "motion": "stretches Np–O"}, {"frequency_cm-1": 698, "symmetry": "A2", "relative_intensity": null, "raman_active": true, "kinetic_energy": "H 77%, O 22%", "motion": "turns OH groups"}, {"frequency_cm-1": 719, "symmetry": "B2 (∥ b)", "relative_intensity": 12, "raman_active": true, "kinetic_energy": "H 58%, O 38%", "motion": "turns OH groups"}, {"frequency_cm-1": 737, "symmetry": "A1 (∥ c)", "relative_intensity": 0, "raman_active": true, "kinetic_energy": "O 100%", "motion": "stretches Np–O"}, {"frequency_cm-1": 746, "symmetry": "A2", "relative_intensity": null, "raman_active": true, "kinetic_energy": "O 86%", "motion": "stretches Np–O"}, {"frequency_cm-1": 750, "symmetry": "B1 (∥ a)", "relative_intensity": 19, "raman_active": true, "kinetic_energy": "O 86%", "motion": "stretches Np–O"}, {"frequency_cm-1": 823, "symmetry": "A1 (∥ c)", "relative_intensity": 0, "raman_active": true, "kinetic_energy": "H 94%", "motion": "turns OH groups"}, {"frequency_cm-1": 828, "symmetry": "B2 (∥ b)", "relative_intensity": 1, "raman_active": true, "kinetic_energy": "H 93%", "motion": "turns OH groups"}, {"frequency_cm-1": 830, "symmetry": "A2", "relative_intensity": null, "raman_active": true, "kinetic_energy": "H 90%", "motion": "turns OH groups"}, {"frequency_cm-1": 830, "symmetry": "B1 (∥ a)", "relative_intensity": 15, "raman_active": true, "kinetic_energy": "H 92%", "motion": "turns OH groups"}, {"frequency_cm-1": 3642, "symmetry": "A1 (∥ c)", "relative_intensity": 27, "raman_active": true, "kinetic_energy": "H 94%", "motion": "stretches O–H"}, {"frequency_cm-1": 3643, "symmetry": "B1 (∥ a)", "relative_intensity": 0, "raman_active": true, "kinetic_energy": "H 94%", "motion": "stretches O–H"}, {"frequency_cm-1": 3645, "symmetry": "B2 (∥ b)", "relative_intensity": 98, "raman_active": true, "kinetic_energy": "H 94%", "motion": "stretches O–H"}, {"frequency_cm-1": 3665, "symmetry": "A2", "relative_intensity": null, "raman_active": true, "kinetic_energy": "H 94%", "motion": "stretches O–H"}]}, "structure": {"cell": {"a": 5.927, "b": 20.072, "c": 10.211}, "sites": [["Na", "8a", 0, 0, 0], ["Na", "16b", 0.0042, 0.0911, 0.3422], ["Np", "8a", 0, 0, 0.6656], ["O", "16b", 0.0579, 0.3205, 0.402], ["O", "16b", 0.1054, 0.3027, 0.7851], ["O", "16b", 0.1094, 0.3022, 0.0482], ["H", "16b", 0.0065, 0.3624, 0.3651]], "relaxed_in": "r²SCAN", "starting_structure": "a measured one from the Crystallography Open Database"}, "ground_state": {"method": "r²SCAN", "program": "dft", "energy_above_hull_meV_per_atom": 5, "magnetic_order": "none"}, "notes_on_the_results": {"notes": ["The second strongest line, at 3645 cm⁻¹, is 98% as strong as the strongest, so a small error could make them change places.", "The Born charges, as means over directions and each element's atoms, are 1.13 for Na, 4.48 for Np, −1.46 for O and 0.46 for H. A line's dipole needn't follow from the mean Born charges, since their principal values run from 0.72 to 1.25 for Na, from 3.47 to 5.05 for Np, from −3.09 to −0.68 for O and from 0.18 to 0.85 for H."]}, "run_times": {"this_property": ["r²SCAN DFPT Γ-point phonons, permittivity and Born charges with their ground state (24 atoms, 48 k-points, 96-point k-mesh for the field's response in a reduced basis): 11 min on 16 vCPUs (AMD EPYC)."]}}